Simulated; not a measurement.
{"series": "Capture at the (-1/-2) level of Li_i in silicon, alone and with a neighbouring defect", "what_changes": "the neighbour", "about": "These values are gathered from the members' own records, and the series may have further members that aren't given here. A pair of members is compared in the methods that have both. The methods disagree on it if two put it in opposite orders, each by more than any stated margin, and it's otherwise too close to tell if one is within that margin. Signs are counted likewise. A percentage is null where the mean size is within the margin. Agreement between methods doesn't show that they're right.", "quantities": [{"quantity": "the level above the valence band, in eV", "methods_and_checks": ["DFT, in supercells of 120 to 224 sites, with the screened hybrid HSE06, r²SCAN with 1/ε∞ of exact exchange (DD-r²SCAN), the middle-range hybrid HISS and plain r²SCAN. Each has its own band edges and its own curves, along the line between the two charges' minima. A small v is a vacancy. HSE06's levels passed their lab check, missing 55 measured ones, mostly in Si, Ge and GaN, by 0.13 eV on average (10% of the gap), while HISS's and r²SCAN's failed it. HSE06's differences within a host missed by 0.14 eV, nearly their own mean size, its only three in oxides were about 0.4 eV too shallow, and no gate oxide or silicon nitride was checked."], "members": [{"member": "v_Si–Li_i", "note": "Its own record has further notes. It's outside the gap in r²SCAN.", "HSE06": 0.99, "DD-r²SCAN": 1.0, "HISS": 1.24, "r²SCAN": 0.79}, {"member": "Au_Si–Li_i", "note": "Its own record has further notes. It's outside the gap in r²SCAN.", "HSE06": 1.12, "DD-r²SCAN": 1.12, "HISS": 1.33, "r²SCAN": 0.91}], "agreement": {"margin": 0.03, "all methods": {"on_each_member's_sign": {"agree": 2, "disagree": 0}, "on_each_pair's_order": {"agree": 1, "disagree": 0}}, "DD-r²SCAN against HSE06": {"on_each_member's_sign": {"agree": 2, "disagree": 0}, "on_each_pair's_order": {"agree": 1, "disagree": 0}, "mean_difference": 0.005, "mean_absolute_difference_as_percent_of_the_mean_size": 0.5, "mean_absolute_difference_in_changes_between_members_as_percent_of_their_mean_size": 7.7}, "HISS against HSE06": {"on_each_member's_sign": {"agree": 2, "disagree": 0}, "on_each_pair's_order": {"agree": 1, "disagree": 0}, "mean_difference": 0.23, "mean_absolute_difference_as_percent_of_the_mean_size": 21.8, "mean_absolute_difference_in_changes_between_members_as_percent_of_their_mean_size": 30.8}, "r²SCAN against HSE06": {"on_each_member's_sign": {"agree": 2, "disagree": 0}, "on_each_pair's_order": {"agree": 1, "disagree": 0}, "mean_difference": -0.205, "mean_absolute_difference_as_percent_of_the_mean_size": 19.4, "mean_absolute_difference_in_changes_between_members_as_percent_of_their_mean_size": 7.7}}}, {"quantity": "the mean of the two charges' relaxation energies, in eV", "methods_and_checks": ["DFT, in supercells of 120 to 224 sites, with the screened hybrid HSE06, r²SCAN with 1/ε∞ of exact exchange (DD-r²SCAN), the middle-range hybrid HISS and plain r²SCAN. Each has its own band edges and its own curves, along the line between the two charges' minima. A small v is a vacancy. These missed their lab check: 20 in HSE06, mostly in GaN, were too large by 0.17 eV on average (53% of their mean), as an offset and not a factor, though changes within a host were good to 28%."], "members": [{"member": "v_Si–Li_i", "note": "Its own record has further notes.", "HSE06": 0.17, "DD-r²SCAN": 0.16, "HISS": 0.2, "r²SCAN": 0.11}, {"member": "Au_Si–Li_i", "note": "Its own record has further notes.", "HSE06": 0.1, "DD-r²SCAN": 0.1, "HISS": 0.12, "r²SCAN": 0.07}], "agreement": {"margin": 0.03, "all methods": {"on_each_member's_sign": {"agree": 2, "disagree": 0}, "on_each_pair's_order": {"agree": 1, "disagree": 0}}, "DD-r²SCAN against HSE06": {"on_each_member's_sign": {"agree": 2, "disagree": 0}, "on_each_pair's_order": {"agree": 1, "disagree": 0}, "mean_difference": -0.005, "mean_absolute_difference_as_percent_of_the_mean_size": 3.7, "mean_absolute_difference_in_changes_between_members_as_percent_of_their_mean_size": 14.3}, "HISS against HSE06": {"on_each_member's_sign": {"agree": 2, "disagree": 0}, "on_each_pair's_order": {"agree": 1, "disagree": 0}, "mean_difference": 0.025, "mean_absolute_difference_as_percent_of_the_mean_size": 18.5, "mean_absolute_difference_in_changes_between_members_as_percent_of_their_mean_size": 14.3}, "r²SCAN against HSE06": {"on_each_member's_sign": {"agree": 2, "disagree": 0}, "on_each_pair's_order": {"agree": 1, "disagree": 0}, "mean_difference": -0.045, "mean_absolute_difference_as_percent_of_the_mean_size": 33.3, "mean_absolute_difference_in_changes_between_members_as_percent_of_their_mean_size": 42.9}}}, {"quantity": "the classical barrier to capturing an electron, in eV, where the level is in the gap and the curves give one under 2.5", "methods_and_checks": ["DFT, in supercells of 120 to 224 sites, with the screened hybrid HSE06, r²SCAN with 1/ε∞ of exact exchange (DD-r²SCAN), the middle-range hybrid HISS and plain r²SCAN. Each has its own band edges and its own curves, along the line between the two charges' minima. A small v is a vacancy. These missed their lab check: half of 16 in HSE06 were 0.12 to 2.3 eV where the measured activation energy is under 0.09, so a high one doesn't show that the real capture is slow."], "members": [{"member": "v_Si–Li_i", "note": "Its own record has further notes.", "HSE06": 0.0, "DD-r²SCAN": 0.0, "HISS": 0.0}, {"member": "Au_Si–Li_i", "note": "Its own record has further notes.", "HSE06": 0.02, "DD-r²SCAN": 0.01, "HISS": 0.0}], "agreement": {"margin": 0.03, "all methods": {"on_each_member's_sign": {"agree": 0, "disagree": 0, "too_close_to_tell": 2}, "on_each_pair's_order": {"agree": 0, "disagree": 0, "too_close_to_tell": 1}}, "DD-r²SCAN against HSE06": {"on_each_member's_sign": {"agree": 0, "disagree": 0, "too_close_to_tell": 2}, "on_each_pair's_order": {"agree": 0, "disagree": 0, "too_close_to_tell": 1}, "mean_difference": -0.005, "mean_absolute_difference_as_percent_of_the_mean_size": null, "mean_absolute_difference_in_changes_between_members_as_percent_of_their_mean_size": null}, "HISS against HSE06": {"on_each_member's_sign": {"agree": 0, "disagree": 0, "too_close_to_tell": 2}, "on_each_pair's_order": {"agree": 0, "disagree": 0, "too_close_to_tell": 1}, "mean_difference": -0.01, "mean_absolute_difference_as_percent_of_the_mean_size": null, "mean_absolute_difference_in_changes_between_members_as_percent_of_their_mean_size": null}}}]}